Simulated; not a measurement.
{"formula": "K3USb3Se8", "space_group": "R-3m", "property": "orbital make-up of the electronic states", "method": {"name": "r²SCAN+rVV10, with Löwdin's projections of the states", "program": "our DFT code", "known_error": "In our tests on 61 crystals, our DFT code and VASP agreed within 0.05 eV on a centre and 1 point on a share nine times in ten, but another choice of orbitals often changes a share by 10 to 60% of itself, and typically moves a centre by 0.1 eV, or by 0.3 for an early metal's d and 0.7 for a metal's p."}, "notes": ["Our DFT code projects the states on free atoms' orbitals, made orthogonal by Löwdin's method, and our own script averages over energy, so counts and shares are approximate.", "A shell's centre is the mean energy of the middle 80% of its filled states, over all its element's atoms, and its marks are the means around their 10% and 90% points. Its count includes its share of the bonds, so a formally empty shell has one too.", "Energies are from the valence-band top, and states are counted down to −12 eV, or −17 for K 3p, U 6d, Sb 5s, Sb 5p and Se 4p. A shell may have gaps between its marks, so its centre is a mean and needn't be a level. Weight in a distant band can pull a mark far out, and the centre too.", "In reality the 5f states of U are much changed by spin–orbit coupling and by correlation, which are left out, so their figures are only a rough guide.", "The shares of the highest filled and the lowest empty state are means over any states that are degenerate with them. Those within 0.3 eV can differ, since a flatter band nearby can outweigh that state.", "The rest of the states lies in shells that aren't named, such as most elements' outer s, or in no orbital, as between the atoms. Most metals' empty p shells aren't projected on, so their neighbours' counts and shares take in part of that weight.", "The d shell of U is wide enough to take in part of the neighbours' states, so its weight in the filled states can be too high.", "These states are calculated without spin–orbit coupling, which would split Sb 5p and Se 4p, and could mix or swap the make-up of the band edges.", "The remaining notes are on the crystal's structure and ground state.", "A partly filled 5f shell has several states in r²SCAN, and a calculation can end in one that is up to 0.1 eV per atom above the lowest, with another gap and another ranking of the magnetic orders.", "The ground state's moments on uranium are the spins alone, without the orbital moments that spin–orbit coupling brings. The real moments on uranium, and their order, may be quite different, or they may vanish.", "r²SCAN puts the filled 5f levels of uranium too high and the empty ones too low, so the real gap may be much wider than r²SCAN's.", "The ground state's band edges weren't searched for again with spin–orbit coupling, so its gap with that may be too wide. The ground state's two gaps alone don't show whether spin–orbit coupling has inverted the bands.", "With spin–orbit coupling a gap in r²SCAN+rVV10 is usually too narrow, unless the bands are inverted, so it needn't be nearer the real one than the gap without.", "r²SCAN+rVV10 can choose the wrong magnetic order, or give one to a crystal that really has none."], "caution": "The crystal's structure or ground state is in some doubt; see the notes after the results.", "structure": {"cell": {"a": 8.324, "c": 23.041}, "sites": [["K", "9d", 0.5, 0, 0.5], ["U", "3a", 0, 0, 0], ["Sb", "9e", 0.5, 0, 0], ["Se", "6c", 0, 0, 0.2632], ["Se", "18h", 0.1651, 0.8349, 0.0681]], "relaxed_in": "r²SCAN+rVV10", "starting_structure": "a calculated one from the Alexandria database"}, "values": {"filled_shells": {"K 3p": {"electrons_per_atom": 6.0, "centre_eV": -14.2, "lower_mark_eV": -14.3, "upper_mark_eV": -13.9}, "U 6d": {"electrons_per_atom": 2.4, "centre_eV": null, "lower_mark_eV": null, "upper_mark_eV": -1.2}, "U 5f": {"electrons_per_atom": 2.9, "centre_eV": -0.57, "lower_mark_eV": -2.0, "upper_mark_eV": 0.0}, "Sb 5s": {"electrons_per_atom": 2.0, "centre_eV": -8.28, "lower_mark_eV": -12.4, "upper_mark_eV": -0.9}, "Sb 5p": {"electrons_per_atom": 2.3, "centre_eV": null, "lower_mark_eV": null, "upper_mark_eV": -2.9}, "Se 4p": {"electrons_per_atom": 4.7, "centre_eV": -2.5, "lower_mark_eV": -4.8, "upper_mark_eV": -1.1}}, "shares_within_0.3_eV_of_the_valence_band_top_percent": {"U 5f": 84, "Se 4p": 13, "Sb 5p": 1, "Sb 5s": 1, "the rest": 1}, "shares_within_0.3_eV_of_the_conduction_band_bottom_percent": {"U 5f": 77, "Se 4p": 16, "Sb 5p": 4, "the rest": 3}, "shares_of_the_highest_filled_state_percent": {"U 5f": 77, "Se 4p": 18, "Sb 5s": 2, "Sb 5p": 1, "the rest": 1}, "shares_of_the_lowest_empty_state_percent": {"Sb 5p": 38, "U 5f": 28, "Se 4p": 20, "the rest": 14}}, "ground_state": {"method": "r²SCAN+rVV10", "program": "our DFT code", "energy_above_hull_meV_per_atom": 23, "magnetic_order": "antiferromagnetic"}, "notes_on_the_results": {"notes": ["Part of U 6d lies far down, among the s bands, which pull its lower mark down to −12.9 eV, and can pull its centre too, which comes out at −4.30 eV, so neither is given as a value.", "Part of Sb 5p lies far down, among the s bands, which pull its lower mark down to −10.8 eV, and can pull its centre too, which comes out at −4.45 eV, so neither is given as a value.", "The highest energy at which K 3p holds most of the states is −14.08 eV, with no empty range between that and the next filled states.", "The remaining notes are on the crystal's structure and ground state.", "In its magnetic order, a distortion strains the crystal by up to 0.3%, which is averaged out in the structure that is given."]}, "run_times": {"this_property": ["Our DFT code, r²SCAN+rVV10 single point with density of states (30 atoms, 48 k-points, 210-point k-mesh for the density of states, spin-polarised): 18 min on 32 vCPUs (Intel Xeon)."]}}